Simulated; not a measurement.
{"guest": "S", "face": "NiSi₂(111)", "about": "S on the face and between the atoms under it. That bears on whether it gathers at the face of a growing film of NiSi2, or is buried in it. The face was cut from the crystal with a = 5.44 Å, with Si outermost.", "coverage": "1 S atom in the cell, or 2.0 on each nm²", "method": "Plane-wave PAW DFT in VASP 6.6.1, with its usual datasets at 450 eV. rev-vdW-DF2 made the structures, from the proposals of the learned potential PET-MAD. RPBE, BEEF-vdW and r²SCAN+rVV10 are single points on those, with all lengths scaled to each one's own lattice. The face is an ideal one, in a small cell with no other defect, and energies are electronic unless they say otherwise. The slab is Ni16Si32, 10.9 Å thick with its lowest 16 atoms held, in a cell of 0.51 nm² by 24.5 Å. Its k-mesh is 3×3 for structures and 5×5 for energies, which are extrapolated from a Gaussian smearing of 0.2 eV, and have a dipole correction. The slab's runs have no spin, and each state was tested for a magnet from one start in rev-vdW-DF2. Against rev-vdW-DF2's, lengths are +0.8% in RPBE, +0.3% in BEEF-vdW, -1.0% in r²SCAN+rVV10. A depth is measured from the surface that a ball of radius 4 Å traces as it rolls over the film's nuclei. An atom is on the face where that is negative, shallow down to 2.58 Å, and deep from there to 5.16 Å.", "search": "PET-MAD relaxed 75 starts of the atom, on the face and under it, and found 10 minima that leave the other atoms on their sites. DFT relaxed the lowest few of each zone, and also started in up to three shallow holes where PET-MAD has no minimum. A zone's state is the lowest that ended there. Any structure in which whole planes of the film had slid was set aside, even if lower, since these values are for the unfaulted film. PET-MAD then tried 95 bands between near minima, and 48 pushes of the atom. A top is the highest saddle that DFT converged on the lowest route that was found between two states, and was followed down on both sides. A route may begin at any site on the face whose depth is less than −0.8 Å, since moves along the face are taken to be easier. A lower state or route may exist, and a hop this near the face needn't have the bulk's barrier. Last, as a test, each buried state with a film atom over 0.6 Å off its clean site was shaken at random, by about 0.08 Å an atom, and relaxed again. One such shake can miss an unstable state.", "known_errors": ["Our check against measurements, mostly quoted ones, had only lone atoms in pure metals, with no halogen and only two on a lattice site. It added the interstitials' zero-point energies. For the deepest H's energy against the enthalpy of solution in the bulk, in 14 cases (H), rev-vdW-DF2 was off by a mean 0.11 eV (24% of their mean size), and by 21% in the changes between them, which met our mark. The first figure is 42% in RPBE, 52% in BEEF-vdW and 23% in r²SCAN+rVV10. For the face's state against the deepest, beside the enthalpy of segregation, in 15 cases (C, S, Si and H), rev-vdW-DF2 was off by a mean 0.29 eV (23% of their mean size), and by 56% in the changes between them, which missed our mark. The first figure is 25% in RPBE, 25% in BEEF-vdW and 30% in r²SCAN+rVV10. Those on a lattice site were off by 0.70 eV (50%) and 0.75 eV (79%), against measurements that we had marked beforehand as weak.", "For the barriers against measured ones, most of which are of diffusion in the bulk and were set beside the inner hop's, in 15 cases (C, H, N and O), rev-vdW-DF2 was off by a mean 0.24 eV (18% of their mean size), and by 34% in the changes between them, which missed our mark. The first figure is 17% in RPBE, 19% in BEEF-vdW and 19% in r²SCAN+rVV10.", "In random samples, the differences between a case's states and tops moved by a mean 0.01 eV (1% of their mean size) and at most 0.10 eV, in 174 cases, with two more k-points each way in rev-vdW-DF2. Lone atoms' formation energies then moved by a mean 0.01 eV (1% of their mean size) and at most 0.14 eV, in 171 cases. The Bader charges' grid wasn't tested.", "Our DFT code, a second code with its own datasets, differed on the energies between states and tops by a mean 0.02 eV (1% of their mean size) and at most 0.14 eV, in 122 cases, and in r²SCAN+rVV10 by a mean 0.02 eV (1% of their mean size) and at most 0.15 eV, in 122 cases. It didn't repeat the formation energies.", "On lattice sites, a larger slab moved those differences in rev-vdW-DF2 by a mean 0.11 eV (13% of their mean size) and at most 0.53 eV, in 18 cases, and the formation energies by a mean 0.09 eV (5% of their mean size) and at most 0.59 eV, in 20 cases.", "Between the atoms, a larger slab moved those differences in rev-vdW-DF2 by a mean 0.08 eV (4% of their mean size) and at most 0.37 eV, in 9 cases, and the formation energies by a mean 0.05 eV (4% of their mean size) and at most 0.20 eV, in 9 cases.", "With three times the starts, on the same potential, 1 of 119 states and 1 of 15 tops were new or over 0.05 eV lower."], "states": {"on the face": {"formation_energy_eV": {"from": "H2S less H2, in the gas", "rev-vdW-DF2": -1.04, "RPBE": -0.55, "BEEF-vdW": -0.87, "r²SCAN+rVV10": -0.96, "range": "0.49 eV, 57% of their mean size", "signs": "agree"}, "in_rev-vdW-DF2": {"depth_Å": -1.86, "height_over_the_clean_face's_outermost_atoms_Å": 1.41, "nearest_neighbours_Å": {"Ni": [2.31], "Si": [2.33, 2.33]}, "bader_charge_e": -0.86, "largest_move_of_a_film_atom_Å": 0.16, "strain_energy_of_the_film_without_its_guests_on_the_structures_mesh_eV": 0.29, "wavenumbers_cm-1": "114 139 297", "it_and_its_neighbours_Å": "S 0.00 0.00 1.41; Ni -0.47 -0.27 -0.84; Si 1.50 -1.24 0.13; Si -0.32 1.92 0.13"}}, "shallow": {"formation_energy_eV": {"from": "H2S less H2, in the gas", "rev-vdW-DF2": 2.71, "RPBE": 3.25, "BEEF-vdW": 2.9, "r²SCAN+rVV10": 3.5, "range": "0.79 eV, 26% of their mean size", "signs": "agree"}, "energy_over_that_on_the_face_eV": {"rev-vdW-DF2": 3.75, "RPBE": 3.8, "BEEF-vdW": 3.77, "r²SCAN+rVV10": 4.46, "range": "0.71 eV, 18% of their mean size", "signs": "agree"}, "in_rev-vdW-DF2": {"depth_Å": 1.9, "height_over_the_clean_face's_outermost_atoms_Å": -2.14, "nearest_neighbours_Å": {"Si": [2.14, 2.21, 2.58], "Ni": [2.18]}, "bader_charge_e": -1.16, "largest_move_of_a_film_atom_Å": 1.45, "strain_energy_of_the_film_without_its_guests_on_the_structures_mesh_eV": 3.47, "wavenumbers_cm-1": "218 354 363", "it_and_its_neighbours_Å": "S 0.00 0.00 -2.14; Si 1.32 -1.62 -2.59; Ni -1.23 -0.08 -3.94; Si -0.67 -0.24 -0.06; Si -1.18 2.10 -3.05"}}, "deep": {"formation_energy_eV": {"from": "H2S less H2, in the gas", "rev-vdW-DF2": 3.14, "RPBE": 3.67, "BEEF-vdW": 3.36, "r²SCAN+rVV10": 4.06, "range": "0.92 eV, 26% of their mean size", "signs": "agree"}, "energy_over_that_on_the_face_eV": {"rev-vdW-DF2": 4.18, "RPBE": 4.22, "BEEF-vdW": 4.22, "r²SCAN+rVV10": 5.02, "range": "0.84 eV, 19% of their mean size", "signs": "agree"}, "in_rev-vdW-DF2": {"depth_Å": 4.62, "height_over_the_clean_face's_outermost_atoms_Å": -4.85, "nearest_neighbours_Å": {"Ni": [2.09], "Si": [2.12, 2.12]}, "bader_charge_e": -1.25, "largest_move_of_a_film_atom_Å": 0.71, "strain_energy_of_the_film_without_its_guests_on_the_structures_mesh_eV": 3.4, "wavenumbers_cm-1": "248 390 416", "it_and_its_neighbours_Å": "S 0.00 0.00 -4.85; Ni -0.70 -1.16 -3.25; Si -0.28 -1.11 -6.63; Si 2.09 0.31 -4.69"}}}, "barriers": {"rates": "By transition-state theory for one atom, at kT/h over the highest in free energy of the top and the two states, with no tunnelling or count of equivalent paths. Only that atom vibrates, harmonically and as in rev-vdW-DF2, with modes under 50 cm⁻¹ raised to that. At a top it has the two modes across its own motion.", "°C": [200, 300, 400], "from the face to the shallow state": {"route": "PET-MAD's route has 4 saddles, of which DFT tried the highest 2. DFT tried the tops of 3 routes.", "inward": {"barrier_eV": {"rev-vdW-DF2": 3.86, "RPBE": 3.91, "BEEF-vdW": 3.88, "r²SCAN+rVV10": 4.58, "range": "0.72 eV, 18% of their mean size"}, "rev-vdW-DF2_zero_point_change_to_the_top_eV": 0.0, "rev-vdW-DF2_prefactor_at_300_°C_per_s": "2.2e+12", "log10_rate_constant_per_s": {"rev-vdW-DF2": [-28.7, -21.5, -16.5], "RPBE": [-29.3, -22.0, -16.9], "BEEF-vdW": [-29.0, -21.7, -16.7], "r²SCAN+rVV10": [-36.4, -27.9, -21.9], "range": [7.7, 6.4, 5.4]}}, "outward": {"barrier_eV": {"rev-vdW-DF2": 0.1, "RPBE": 0.11, "BEEF-vdW": 0.11, "r²SCAN+rVV10": 0.12, "range": "0.02 eV, 18% of their mean size"}, "rev-vdW-DF2_zero_point_change_to_the_top_eV": -0.03, "rev-vdW-DF2_prefactor_at_300_°C_per_s": "8.3e+12", "log10_rate_constant_per_s": {"rev-vdW-DF2": [12.1, 12.3, 12.4], "RPBE": [12.0, 12.2, 12.4], "BEEF-vdW": [12.0, 12.2, 12.3], "r²SCAN+rVV10": [11.9, 12.1, 12.3], "range": [0.2, 0.2, 0.1]}}, "top_in_rev-vdW-DF2": {"depth_Å": 1.79, "height_over_the_clean_face's_outermost_atoms_Å": -1.97, "nearest_neighbours_Å": {"Si": [2.2, 2.23, 2.51], "Ni": [2.24, 2.68]}, "bader_charge_e": -1.1, "largest_move_of_a_film_atom_Å": 1.59, "strain_energy_of_the_film_without_its_guests_on_the_structures_mesh_eV": 2.94, "wavenumbers_cm-1": "229 265", "it_and_its_neighbours_Å": "S 0.00 0.00 -1.97; Si 1.22 -1.63 -2.82; Si -0.72 -0.28 0.12; Ni -1.10 -0.26 -3.91; Si -1.08 1.98 -3.07; Ni -1.12 2.10 -0.73"}, "minima_on_its_two_sides_in_rev-vdW-DF2": {"outer": {"is": "with one of the film's atoms moved by over 1.5 Å", "depth_Å": 1.67, "eV_against_the_top_on_the_structures_mesh": -0.16}, "inner": {"is": "shallow", "depth_Å": 1.9, "eV_against_the_top_on_the_structures_mesh": -0.08}}}, "from the shallow state to the deep state": {"route": "PET-MAD's route has 4 saddles, of which DFT tried the highest 3.", "inward": {"no_single_barrier_or_rate": "In rev-vdW-DF2 on the structures' mesh, the route passes a minimum 0.84 eV under this state, at a depth of 1.6 Å, from which it has to climb 1.76 eV. That minimum would hold the atom, and the top's height wouldn't give the time that this way takes.", "top_over_this_state_eV": {"rev-vdW-DF2": 0.91, "RPBE": 0.87, "BEEF-vdW": 0.89, "r²SCAN+rVV10": 1.13, "range": "0.26 eV, 27% of their mean size"}}, "outward": {"no_single_barrier_or_rate": "In rev-vdW-DF2 on the structures' mesh, the route passes a minimum 1.29 eV under this state, at a depth of 1.6 Å, from which it has to climb 0.95 eV. That minimum would hold the atom, and the top's height wouldn't give the time that this way takes.", "top_over_this_state_eV": {"rev-vdW-DF2": 0.48, "RPBE": 0.45, "BEEF-vdW": 0.43, "r²SCAN+rVV10": 0.56, "range": "0.13 eV, 27% of their mean size"}}, "top_in_rev-vdW-DF2": {"depth_Å": 3.38, "height_over_the_clean_face's_outermost_atoms_Å": -3.66, "nearest_neighbours_Å": {"Ni": [2.08], "Si": [2.1, 2.1]}, "bader_charge_e": -1.25, "largest_move_of_a_film_atom_Å": 0.99, "strain_energy_of_the_film_without_its_guests_on_the_structures_mesh_eV": 3.95, "wavenumbers_cm-1": "433 441", "it_and_its_neighbours_Å": "S 0.00 0.00 -3.66; Ni -2.08 0.00 -3.67; Si 1.10 -1.43 -2.60; Si 1.02 1.47 -4.75"}, "minima_on_its_two_sides_in_rev-vdW-DF2": {"outer": {"is": "deep", "depth_Å": 2.92, "eV_against_the_top_on_the_structures_mesh": -0.24}, "inner": {"is": "deep", "depth_Å": 3.91, "eV_against_the_top_on_the_structures_mesh": -0.28}}}}, "doubts": ["Some of these results are doubtful; see the notes after them."], "notes_on_the_results": {"doubts": ["The shallow state has one of the film's atoms 1.5 Å off its site, so its energy includes that rearrangement.", "The shallow state isn't the lowest that was found. A structure with one of the film's atoms moved by over 1.5 Å lies 0.84 eV lower, in rev-vdW-DF2 on the structures' mesh, and such structures weren't sought for themselves.", "The deep state has a whole plane of the film shifted sideways by 0.3 Å, so its energy may depend on the slab's size.", "The top before the deep state has a whole plane of the film shifted sideways by 0.4 Å, so its energy may depend on the slab's size."]}, "run_times": ["rev-vdW-DF2 single points on a crystal at several volumes in VASP (3 atoms): 471 s on 16 vCPUs (AMD EPYC).", "RPBE single points on a crystal at several volumes in VASP (3 atoms): 51 s on 16 vCPUs (AMD EPYC).", "BEEF-vdW single points on a crystal at several volumes in VASP (3 atoms): 430 s on 16 vCPUs (AMD EPYC).", "r²SCAN+rVV10 single points on a crystal at several volumes in VASP (3 atoms): 172 s on 16 vCPUs (AMD EPYC).", "a search with the learned potential PET-MAD, 9 runs (48 to 49 atoms): 18 to 5,040 s each on 16 vCPUs (AMD EPYC, Intel Xeon).", "rev-vdW-DF2 relaxation of a slab in VASP, with the learned potential PET-MAD choosing the steps, 19 runs (48 to 49 atoms): 150 to 1,394 s each on 16 vCPUs (AMD EPYC, Intel Xeon).", "rev-vdW-DF2 single point on a slab in VASP, with Bader's charges by critic2, 10 runs (48 to 49 atoms): 290 to 587 s each on 16 vCPUs (AMD EPYC, Intel Xeon).", "RPBE, BEEF-vdW and r²SCAN+rVV10 single points on a slab in VASP, 10 runs (48 to 49 atoms): 1,618 to 2,565 s each on 16 vCPUs (AMD EPYC, Intel Xeon).", "rev-vdW-DF2 test for spin in VASP (48 atoms): 600 s on 16 vCPUs (AMD EPYC).", "rev-vdW-DF2 test for spin, force constants of a guest, and single point without it in VASP, 9 runs (49 atoms): 919 to 1,968 s each on 16 vCPUs (AMD EPYC, Intel Xeon).", "rev-vdW-DF2 search for a saddle in VASP, with the learned potential PET-MAD choosing the steps, 12 runs (49 atoms): 501 to 1,500 s each on 16 vCPUs (AMD EPYC, Intel Xeon).", "rev-vdW-DF2 relaxations from a saddle's two sides in VASP, with the learned potential PET-MAD choosing the steps, 5 runs (49 atoms): 619 to 1,090 s each on 16 vCPUs (AMD EPYC, Intel Xeon).", "rev-vdW-DF2 band between two minima in VASP, with the learned potential PET-MAD choosing the steps, 2 runs (49 atoms): 3,218 to 3,542 s each on 32 vCPUs (AMD EPYC).", "rev-vdW-DF2 relaxation of a molecule, and its single points in four functionals, in VASP, 2 runs (2 to 3 atoms): 132 to 206 s each on 16 vCPUs (AMD EPYC)."]}